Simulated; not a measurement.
{"formula": "Ni2RhGe", "space_group": "P4/mmm", "property": "orbital make-up of the electronic states", "method": {"name": "r²SCAN, with Löwdin's projections of the states", "program": "our DFT code", "known_error": "In our tests on 61 crystals, our DFT code and VASP agreed within 0.05 eV on a centre and 1 point on a share nine times in ten, but another choice of orbitals often changes a share by 10 to 60% of itself, and typically moves a centre by 0.1 eV, or by 0.3 for an early metal's d and 0.7 for a metal's p."}, "notes": ["Our DFT code projects the states on free atoms' orbitals, made orthogonal by Löwdin's method, and our own script averages over energy, so counts and shares are approximate.", "A shell's centre is the mean energy of the middle 80% of its filled states, over all its element's atoms, and its marks are the means around their 10% and 90% points. Its count includes its share of the bonds, so a formally empty shell has one too.", "Energies are from the Fermi level, and states are counted down to −12 eV, or −17 for Ge 4s and Ge 4p. A shell may have gaps between its marks, so its centre is a mean and needn't be a level. Weight in a distant band can pull a mark far out, and the centre too.", "Densities of states are of both spins, and are converged to about 5%, except beside narrow peaks and in dips. Those at the Fermi level are averaged over about 0.1 eV, so beside a steep edge they take in its tail.", "The rest of the states lies in shells that aren't named, such as most elements' outer s, or in no orbital, as between the atoms. Most metals' empty p shells aren't projected on, so their neighbours' counts and shares take in part of that weight.", "The remaining notes are on the crystal's structure and ground state.", "r²SCAN can give a metal moments that are too large, or that the real one lacks, and can choose the wrong order."], "values": {"filled_shells": {"Ni 3d": {"electrons_per_atom": 8.8, "centre_eV": -1.88, "lower_mark_eV": -3.9, "upper_mark_eV": -0.6}, "Rh 4d": {"electrons_per_atom": 8.4, "centre_eV": -2.95, "lower_mark_eV": -5.3, "upper_mark_eV": -0.7}, "Ge 4s": {"electrons_per_atom": 1.5, "centre_eV": -9.52, "lower_mark_eV": -11.3, "upper_mark_eV": -2.5}, "Ge 4p": {"electrons_per_atom": 2.9, "centre_eV": -4.75, "lower_mark_eV": -6.8, "upper_mark_eV": -1.9}}, "states_at_the_fermi_level_per_eV_per_atom": 0.51, "mean_states_per_eV_per_atom_in_ranges_from_the_fermi_level": {"−1.5 to 0 eV": 1.82, "−0.3 to 0 eV": 0.74, "0 to 0.3 eV": 0.36, "0 to 1.5 eV": 0.44}, "shares_at_the_fermi_level_percent": {"Ni 3d": 49, "Rh 4d": 29, "Ge 4s": 6, "Ge 4p": 4, "the rest": 12}, "states_at_the_fermi_level_per_eV_per_atom_of_its_element": {"Ni 3d": 0.5, "Rh 4d": 0.6, "Ge 4s": 0.12, "Ge 4p": 0.08}}, "structure": {"cell": {"a": 3.6, "c": 3.739}, "sites": [["Ni", "2e", 0, 0.5, 0.5], ["Rh", "1a", 0, 0, 0], ["Ge", "1c", 0.5, 0.5, 0]], "relaxed_in": "r²SCAN", "starting_structure": "a calculated one from the Alexandria database"}, "ground_state": {"method": "r²SCAN", "program": "our DFT code", "energy_above_hull_meV_per_atom": 65, "magnetic_order": "ferromagnetic"}, "notes_on_the_results": {"notes": ["Within 1.5 eV of the Fermi level the density of states, per eV and atom and averaged over about 0.1 eV, is highest (2.79) at −1.25 eV. It stays above half of that from −1.98 to −0.48 eV, which reaches beyond those 1.5 eV. Within 1.5 eV of the Fermi level it is lowest (0.33) at +0.80 eV."]}, "run_times": {"this_property": ["Our DFT code, r²SCAN single point with density of states (4 atoms, 10×10×10 k-mesh, 18×18×18 k-mesh for the density of states, spin-polarised): 96 s on 4 vCPUs (Intel Xeon)."]}}